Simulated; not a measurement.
{"material": "amorphous Si₀.₉Lu₀.₁O₁.₉₅ on GaN", "family": "amorphous insulators on GaN and silicon carbide", "design": {"channel": "GaN", "host": "Si", "guest": "Lu", "share": 0.1, "nitrogen": 0}, "what": "one cell of amorphous Si₀.₉Lu₀.₁O₁.₉₅", "formula": "Lu4O76Si35", "method": "Quenched from the melt with the learned potential PET-MAD, which also gave the vibrations, and relaxed with its cell in r²SCAN (our DFT code). The gap with vibrations is from one snapshot, so its difference from the gap at rest is noisy. A gap is at Γ. It passes over one filled level for every 20 anions, and up to as many empty ones that are spread over fewer than ten atoms. The optical permittivity is from r²SCAN in VASP.", "check_against_measurements": {"summary": "Barriers for holes were compared with 18 photoemission values from three groups, mostly of simple oxides on GaN. A change of insulator within one group's values was 0.63 eV off, against 1.03 eV for predicting no change, but among the metal oxides alone it was hardly better than predicting no change. Barriers for electrons failed the same check (1.6 eV off, no better than no change), and oxynitrides, the interface's own dipole and the other properties are unchecked.", "properties": {"barrier for holes": {"bar": "missed, with an error in a change of 0.63 eV, where 0.5 was allowed and predicting no change gives 1.03", "least_change_taken_as_resolved": "0.65 eV"}}, "failed": {"barrier for electrons": "an error in a change of 1.63 eV, against a bar of 0.50 and 1.60 for predicting no change"}}, "known_limit": "Against 12 measured cases on GaN and SiC, ten of this method's conduction edges were within about 0.8 eV, as often high as low. MgO's was about 3 eV too low, and that of an oxide of Al and Ti 1.5 eV too high. So a change in the barrier for electrons between insulators was no better than predicting none.", "caveats": ["By our own rule, a cell is partly crystallised if its cations' strongest Bragg peak is over half a perfect crystal's. Glassy ones have 0.15 to 0.4 of it, and some lie between.", "The hybrid's gaps of these glasses can miss those of real films by about 2 eV either way. Silica's is 9.9 eV against a measured 8.9 (Afanas'ev and Stesmans, 2000), and MgO's barriers on GaN are 2.3 eV for holes and 0.1 for electrons, against a measured 1.2 and 2.8 (Supardan and colleagues, 2019)."], "quench_ps": 13.8, "partly_crystallised": false, "density_g_cm3": 2.814, "optical_permittivity_zz": 2.243, "gap_ev": {"r2scan": 5.191, "hse06": 6.348, "dielectric_dependent_pbe0": 9.095, "dielectric_dependent_pbe0_with_vibrations": 8.825}, "cations": {"Lu": {"anions_around": 5.25, "median_bond_angstrom": 2.145}, "Si": {"anions_around": 4.0, "median_bond_angstrom": 1.618}}, "largest_force_left_ev_angstrom": 0.07, "structure_from_learned_potential": {"lattice_angstrom": [[11.948, 0.0, 0.0], [0.0, 11.948, 0.0], [0.0, 0.0, 11.948]], "sites_fractional": [["O", 0.5819, 0.2491, 0.1378], ["O", 0.1896, 0.4916, 0.7623], ["O", 0.6738, 0.7353, 0.72], ["O", 0.1958, 0.8965, 0.4059], ["Si", 0.0227, 0.1175, 0.5962], ["O", 0.1389, 0.3275, 0.4431], ["O", 0.6609, 0.7922, 0.5016], ["Si", 0.1367, 0.0639, 0.1456], ["Si", 0.9401, 0.5207, 0.8988], ["Si", 0.1385, 0.5305, 0.2365], ["O", 0.155, 0.9368, 0.8399], ["Si", 0.8023, 0.0376, 0.7203], ["Si", 0.2446, 0.6111, 0.4649], ["O", 0.4351, 0.0936, 0.1017], ["Si", 0.637, 0.2392, 0.7875], ["O", 0.3127, 0.7123, 0.4083], ["Si", 0.589, 0.7536, 0.6188], ["Si", 0.6835, 0.4659, 0.8883], ["Si", 0.0563, 0.4764, 0.7445], ["Si", 0.1838, 0.9813, 0.7124], ["O", 0.1302, 0.8833, 0.6307], ["O", 0.7317, 0.1503, 0.7447], ["O", 0.82, 0.3642, 0.2155], ["O", 0.7414, 0.9413, 0.6465], ["Si", 0.1764, 0.7561, 0.6482], ["Si", 0.2567, 0.6666, 0.0269], ["O", 0.7715, 0.2792, 0.0166], ["O", 0.7435, 0.8081, 0.291], ["O", 0.5125, 0.4273, 0.6084], ["O", 0.318, 0.1558, 0.9267], ["O", 0.3696, 0.7359, 0.0376], ["Lu", 0.3026, 0.2749, 0.4382], ["O", 0.958, 0.798, 0.2634], ["O", 0.3594, 0.3744, 0.8644], ["O", 0.1362, 0.73, 0.776], ["O", 0.009, 0.569, 0.239], ["Si", 0.4623, 0.8274, 0.9971], ["Si", 0.3479, 0.0502, 0.0096], ["O", 0.9814, 0.5923, 0.0041], ["O", 0.0623, 0.0588, 0.4803], ["O", 0.4908, 0.2372, 0.4888], ["O", 0.4006, 0.9396, 0.9505], ["O", 0.1509, 0.663, 0.5528], ["O", 0.5435, 0.7528, 0.3129], ["Si", 0.8635, 0.289, 0.1152], ["O", 0.1944, 0.628, 0.1463], ["O", 0.1434, 0.0558, 0.2778], ["O", 0.8309, 0.9767, 0.8376], ["O", 0.0276, 0.994, 0.1049], ["O", 0.0462, 0.4409, 0.6176], ["O", 0.2363, 0.0081, 0.0746], ["Si", 0.0278, 0.3565, 0.512], ["Si", 0.4504, 0.2168, 0.1587], ["O", 0.1324, 0.1958, 0.1248], ["O", 0.332, 0.3018, 0.6099], ["O", 0.9172, 0.0583, 0.6547], ["O", 0.5181, 0.6453, 0.5849], ["O", 0.2837, 0.0982, 0.4423], ["O", 0.6295, 0.5878, 0.8648], ["O", 0.187, 0.3361, 0.9775], ["Lu", 0.855, 0.4958, 0.3183], ["Si", 0.4657, 0.2962, 0.608], ["O", 0.681, 0.3699, 0.7905], ["Lu", 0.4881, 0.0789, 0.4078], ["O", 0.3977, 0.9048, 0.4836], ["O", 0.4129, 0.2157, 0.2865], ["O", 0.319, 0.9813, 0.686], ["O", 0.3696, 0.8678, 0.2647], ["O", 0.9735, 0.5835, 0.7781], ["O", 0.2802, 0.5663, 0.9431], ["O", 0.9807, 0.3434, 0.0697], ["O", 0.8599, 0.9935, 0.2594], ["O", 0.8447, 0.9006, 0.452], ["Si", 0.8975, 0.0241, 0.1349], ["Si", 0.3173, 0.8433, 0.3859], ["Si", 0.1117, 0.3229, 0.0884], ["Si", 0.5071, 0.8664, 0.2399], ["O", 0.3344, 0.5338, 0.5298], ["O", 0.8884, 0.1566, 0.1332], ["Si", 0.6535, 0.7196, 0.8534], ["Si", 0.1037, 0.8159, 0.8767], ["O", 0.6103, 0.4168, 0.992], ["Si", 0.8468, 0.8805, 0.9281], ["O", 0.1939, 0.5429, 0.3592], ["Si", 0.6663, 0.7246, 0.3624], ["O", 0.9748, 0.8269, 0.9221], ["O", 0.5526, 0.983, 0.2781], ["O", 0.5418, 0.7821, 0.8979], ["Si", 0.3051, 0.4943, 0.8286], ["Si", 0.4389, 0.5387, 0.619], ["O", 0.511, 0.8585, 0.6564], ["Si", 0.8607, 0.8721, 0.3176], ["O", 0.8103, 0.4945, 0.9189], ["O", 0.8314, 0.9398, 0.0491], ["O", 0.9304, 0.4124, 0.4394], ["O", 0.3128, 0.7687, 0.6436], ["O", 0.762, 0.7746, 0.9161], ["O", 0.1594, 0.4085, 0.1847], ["O", 0.1592, 0.7597, 0.9904], ["Si", 0.7262, 0.93, 0.5126], ["O", 0.1275, 0.0989, 0.6843], ["O", 0.0063, 0.4063, 0.8529], ["O", 0.5346, 0.8461, 0.1085], ["Si", 0.3136, 0.2894, 0.96], ["Si", 0.6371, 0.286, 0.0208], ["Lu", 0.0172, 0.7127, 0.1211], ["O", 0.3792, 0.303, 0.0782], ["O", 0.6431, 0.0228, 0.4742], ["O", 0.9854, 0.2429, 0.5761], ["Si", 0.1717, 0.0317, 0.4061], ["O", 0.5967, 0.209, 0.9149], ["O", 0.3942, 0.5563, 0.7466], ["O", 0.7174, 0.6034, 0.3696], ["O", 0.5305, 0.2292, 0.7069], ["Si", 0.384, 0.882, 0.62]]}, "structure_after_r2scan": {"lattice_angstrom": [[12.122, 0.15, 0.559], [0.15, 11.928, -0.552], [0.559, -0.552, 11.882]], "sites_fractional": [["O", 0.5504, 0.2784, 0.1331], ["O", 0.1856, 0.478, 0.7514], ["O", 0.6731, 0.7233, 0.7017], ["O", 0.2135, 0.8904, 0.3946], ["Si", 0.0275, 0.1122, 0.6104], ["O", 0.1421, 0.3311, 0.4709], ["O", 0.667, 0.7896, 0.4986], ["Si", 0.123, 0.066, 0.1485], ["Si", 0.931, 0.5291, 0.9273], ["Si", 0.143, 0.534, 0.2299], ["O", 0.1472, 0.9295, 0.8475], ["Si", 0.8056, 0.0357, 0.7289], ["Si", 0.2661, 0.5985, 0.4444], ["O", 0.3934, 0.1324, 0.1351], ["Si", 0.6431, 0.2501, 0.7795], ["O", 0.3333, 0.7014, 0.3949], ["Si", 0.5886, 0.7428, 0.6106], ["Si", 0.6843, 0.4767, 0.8914], ["Si", 0.0518, 0.4817, 0.7616], ["Si", 0.1772, 0.9745, 0.7225], ["O", 0.1368, 0.8733, 0.6323], ["O", 0.7423, 0.1561, 0.7495], ["O", 0.814, 0.3627, 0.2285], ["O", 0.7315, 0.9448, 0.6614], ["Si", 0.1859, 0.7468, 0.6423], ["Si", 0.2488, 0.6725, 0.016], ["O", 0.7523, 0.2902, 0.0248], ["O", 0.7865, 0.7886, 0.2928], ["O", 0.5341, 0.4203, 0.5711], ["O", 0.3435, 0.1515, 0.9262], ["O", 0.3528, 0.7509, 0.0272], ["Lu", 0.3052, 0.2806, 0.4488], ["O", 0.9899, 0.8385, 0.287], ["O", 0.3453, 0.3658, 0.8503], ["O", 0.143, 0.7197, 0.7692], ["O", 0.0184, 0.5842, 0.2674], ["Si", 0.4616, 0.8255, 0.9981], ["Si", 0.3486, 0.0652, 0.0249], ["O", 0.9539, 0.5957, 0.0442], ["O", 0.0832, 0.0574, 0.489], ["O", 0.5, 0.2176, 0.4672], ["O", 0.4245, 0.9535, 0.985], ["O", 0.1681, 0.6512, 0.5409], ["O", 0.5816, 0.7426, 0.2977], ["Si", 0.844, 0.2845, 0.1146], ["O", 0.1916, 0.6309, 0.1391], ["O", 0.1436, 0.0414, 0.274], ["O", 0.8283, 0.9827, 0.8451], ["O", 0.0161, 0.9995, 0.1071], ["O", 0.0152, 0.4503, 0.6388], ["O", 0.2262, 0.0206, 0.06], ["Si", 0.0205, 0.3513, 0.534], ["Si", 0.417, 0.2676, 0.1619], ["O", 0.1058, 0.2, 0.1516], ["O", 0.3574, 0.3112, 0.6158], ["O", 0.9213, 0.0443, 0.6542], ["O", 0.5209, 0.6369, 0.5683], ["O", 0.2971, 0.0949, 0.4162], ["O", 0.6356, 0.5929, 0.857], ["O", 0.1742, 0.2952, 0.9678], ["Lu", 0.8716, 0.4833, 0.3373], ["Si", 0.4888, 0.2923, 0.5888], ["O", 0.6917, 0.3769, 0.7881], ["Lu", 0.4909, 0.0517, 0.4023], ["O", 0.4011, 0.8966, 0.4889], ["O", 0.3733, 0.311, 0.2866], ["O", 0.313, 0.9769, 0.6965], ["O", 0.4048, 0.8636, 0.2724], ["O", 0.9786, 0.5964, 0.8172], ["O", 0.2766, 0.5691, 0.9241], ["O", 0.9649, 0.3228, 0.061], ["O", 0.8443, 0.9996, 0.2645], ["O", 0.8326, 0.9245, 0.4607], ["Si", 0.8825, 0.0233, 0.1367], ["Si", 0.3343, 0.8334, 0.3852], ["Si", 0.0925, 0.3089, 0.0828], ["Si", 0.5388, 0.8474, 0.2294], ["O", 0.3521, 0.5187, 0.5007], ["O", 0.8533, 0.1509, 0.1257], ["Si", 0.6514, 0.7222, 0.8384], ["Si", 0.0966, 0.8084, 0.8759], ["O", 0.6019, 0.4378, 0.9948], ["Si", 0.8406, 0.8801, 0.9219], ["O", 0.2158, 0.5338, 0.3362], ["Si", 0.6926, 0.7188, 0.3582], ["O", 0.9652, 0.8232, 0.9039], ["O", 0.5872, 0.9659, 0.263], ["O", 0.5322, 0.7826, 0.8803], ["Si", 0.3006, 0.4823, 0.8077], ["Si", 0.4478, 0.5257, 0.5924], ["O", 0.5084, 0.8509, 0.6576], ["Si", 0.8702, 0.89, 0.3279], ["O", 0.8023, 0.5037, 0.9338], ["O", 0.8244, 0.9312, 0.0531], ["O", 0.9313, 0.3889, 0.4527], ["O", 0.3197, 0.7599, 0.6371], ["O", 0.7522, 0.7835, 0.8971], ["O", 0.1362, 0.4141, 0.1621], ["O", 0.1421, 0.7556, 0.9896], ["Si", 0.7119, 0.9316, 0.5293], ["O", 0.1191, 0.0917, 0.7022], ["O", 0.0052, 0.4152, 0.8711], ["O", 0.5434, 0.8103, 0.0954], ["Si", 0.3085, 0.2858, 0.949], ["Si", 0.6207, 0.3069, 0.0195], ["Lu", 0.0171, 0.7169, 0.1505], ["O", 0.3597, 0.3321, 0.0649], ["O", 0.6155, 0.0078, 0.499], ["O", 0.9896, 0.2392, 0.6013], ["Si", 0.1856, 0.0258, 0.395], ["O", 0.5865, 0.2314, 0.9064], ["O", 0.3908, 0.539, 0.7224], ["O", 0.7333, 0.5972, 0.3764], ["O", 0.5572, 0.2392, 0.6841], ["Si", 0.3857, 0.8751, 0.6245]]}, "run_times": ["r²SCAN and HSE06 on the channel's crystal in our DFT code (4 atoms): 11 s on 16 vCPUs (Intel Xeon).", "melt, quench and vibrations of the glass with PET-MAD, 6 runs (115 atoms): 2,272 to 2,447 s each on 4 vCPUs (AMD EPYC).", "r²SCAN relaxation of the glass in our DFT code, 6 runs (115 atoms): 280 to 426 s each on 16 vCPUs (AMD EPYC, Intel Xeon).", "levels of the glass in our DFT code, once with HSE06 and twice with dielectric-dependent PBE0, 6 runs (115 atoms): 407 to 612 s each on 16 vCPUs (AMD EPYC, Intel Xeon).", "melt and quench of the insulator on the channel with PET-MAD, 10 runs (295 atoms): 1,513 to 5,399 s each on 16 vCPUs (AMD EPYC).", "r²SCAN relaxation of the stack in our DFT code, 10 runs (385 atoms): 357 to 681 s each on 16 vCPUs (AMD EPYC, Intel Xeon)."]}